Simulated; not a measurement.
{"molecule": "B(OH)", "what": "How hydroxoboron ionises, takes up an electron and breaks into ions, in the gas", "formula": "HBO", "ligands": {"OH": "hydroxo"}, "about": "Each species is calculated as one molecule in vacuum, in its lowest form found. Molecules are chosen to fill series, and some have never been made.", "series": ["The ions of M(OH), in the gas", "The ions of BX, in the gas", "The ions of BHₙ(OH), in the gas", "The ions of BMeₙ(OH), in the gas", "The ions of BFₙ(OH), in the gas", "The ions of BClₙ(OH), in the gas", "The ions of B(OH)ₙ, in the gas", "Ions by the loss of OH from M(OH), in the gas", "Ions by the loss of X from BX, in the gas", "Ions by the loss of OH from BHₙ(OH), in the gas", "Ions by the loss of OH from BMeₙ(OH), in the gas", "Ions by the loss of OH from BFₙ(OH), in the gas", "Ions by the loss of OH from BClₙ(OH), in the gas", "Ions by the loss of OH from B(OH)ₙ, in the gas"], "method": {"program": "PySCF 2.15.1, with density fitting. Our own code converges most of its orbitals, by direct minimisation, moves the atoms, and does some of its sums in a faster order.", "structures": "Relaxed in ωB97X-D3(BJ) and def2-TZVP (def2-SVP on C and H past 12 atoms), with core potentials beyond Kr, and with diffuse s and p functions for an anion. Differences of its forces gave the harmonic vibrations. Hirshfeld's charges and spins rest on spherical, spin-restricted Hartree–Fock atoms in their ground configurations, with fractional fillings.", "search": "A neutral's shapes, conformers and spins were searched with the learned potential OrbMol-v2, and then with DFT. Each ion was relaxed in its likely spins, first in def2-SVP, from the neutral's structure, from forms that the potential proposed and, with up to 8 atoms, from stretched and bent ones. It's the lowest form that any start reached, even if its bonds changed. Other isomers weren't searched for, and may lie lower.", "energies": "Differences of single points on those structures, with all electrons and scalar relativity (X2C), in x2c-TZVPPall with diffuse s, p and d functions (on H, x2c-TZVPall with a diffuse s). Each electronic state is the lowest found in ωB97X-D3(BJ), and the other methods start from it. Open shells are unrestricted, and so is a singlet where that was found to lower it. The main method is ωB97M-V, whose VV10 term is added after convergence, and B2GP-PLYP is a double hybrid. Each species has the spin that is lowest in ωB97M-V, unless all three other functionals put another lower. PBE0, and r²SCAN more so, tend to spread a hole or an extra electron too widely, which makes such ions too stable. An anion counts only if it holds its electron, in ωB97M-V and at its own structure, since the energy of one that doesn't depends on the basis.", "CCSD(T)": "On BHandHLYP's determinant of the same state, in x2c-QZVPPall with diffuse s to f functions (on H, x2c-TZVPPall with diffuse s and p). The empty orbitals are cut to the natural ones with fillings over about 10⁻⁴, and MP2 adds the rest. The valence is correlated, with the outer core of groups 1 to 12 and the filled d shell of groups 13 and 14. It isn't extrapolated to a complete basis.", "shared_terms": "Every method's value includes the same spin–orbit shift, from two-component X2C with Boettger's screening, in a split-valence basis, with 30% exact and 70% non-collinear Slater exchange, whose spin part is scaled where a transition metal's spin would otherwise change. In tests that scaling itself lowered a state by up to 0.14 eV (2% of an ionisation energy), and which states had it isn't recorded. The shift can also miss much of a degenerate level's lowering, which matters most in small radicals of heavy metals. Adiabatic values and thresholds are for 0 K, with the same unscaled zero-point energies. Vertical ones have none. An affinity is positive where the anion lies below the neutral.", "neutrals_whose_search_was_refined_in_PBE0-D3(BJ)_in_dft": ["B(OH)", "OH"]}, "checks_against_measurements": ["On 58 measured vertical ionisation energies of main-group molecules (all closed-shell, and mostly halides, hydrides and organics), ωB97M-V is off by a mean of 0.14 eV (1.3%), which passes the limit of 3% that was set beforehand, as do its trends. It had no case like this one, so this counts as unchecked.", "On 34 measured adiabatic ionisation energies of main-group molecules (mostly small hydrides, halides and alkyls, and none of Ga, In, Sn or Zn), ωB97M-V is off by a mean of 0.16 eV (1.6%), which passes the limit of 3% that was set beforehand, as do its trends. It had no case like this one, so this counts as unchecked.", "On 16 measured thresholds of dissociative ionisation (of halomethanes, three hydrides and three carbonyls), ωB97M-V is off by a mean of 0.25 eV (2.1%), which passes the limit of 3% that was set beforehand, as do its trends. It had no case like this one, so this counts as unchecked.", "Vertical affinities and the other thresholds have no check of their own."], "check_of_the_search": "120 of these molecules, of up to 25 atoms, were drawn at random and calculated again from other starts, with twice the search. Of 63 main-group ones, 59 kept their ionisation energies and adiabatic affinity within 0.05 eV (about 0.5% of an ionisation energy), and in 1 a value changed by over 0.2 eV or only one search found the ion. Of 57 with a transition metal, 54 kept their ionisation energies and adiabatic affinity within 0.05 eV (about 0.5% of an ionisation energy), and in none a value changed by over 0.2 eV or only one search found the ion.", "check_in_a_second_code": "Psi4 1.11 repeated ωB97M-V's single points for 56 small molecules drawn at random, from its own first guess and with no search for the electronic state. Of 99 adiabatic ionisation energies and affinities, 88 agree within 0.02 eV (about 0.2% of an ionisation energy, or 1% of an affinity), and 9 differ by over 0.1 eV. In 8 of those Psi4's total energies are the higher, as they would be if it stopped in a higher state. The median difference is 0.3 meV. ", "ionisation": {"vertical_ionisation_energy": {"eV": {"ωB97M-V": 9.98, "PBE0-D3(BJ)": 9.73, "r²SCAN-D4": 9.57, "B2GP-PLYP-D3(BJ)": 9.77, "CCSD(T)": 9.98}, "agreement": "They agree on its sign, and span 0.41 eV (4% of ωB97M-V's).", "of_which_eV": {"spin–orbit": 0.0}}, "adiabatic_ionisation_energy": {"eV": {"ωB97M-V": 9.73, "PBE0-D3(BJ)": 9.49, "r²SCAN-D4": 9.35, "B2GP-PLYP-D3(BJ)": 9.53, "CCSD(T)": 9.76}, "agreement": "They agree on its sign, and span 0.41 eV (4% of ωB97M-V's).", "of_which_eV": {"zero-point": 0.01, "spin–orbit": 0.0}}, "the_ion's_relaxation_from_the_neutral's_structure_in_ωB97M-V_eV": -0.26, "the_orbital_that_is_emptied_in_ωB97M-V": {"percent_on": {"B 2s": 69, "B 2p": 20}, "rms_radius_Å": 1.2, "without_that_electron_it_is_a": "doublet"}}, "attachment": {"notes": ["At the neutral's structure, B(OH)⁻ isn't bound in these calculations, so no vertical affinity is given.", "No form of B(OH)⁻ was found that holds its electron and lies less than 1 eV above B(OH), in ωB97X-D3(BJ) and without zero-point energy.", "With its dipole of 3.0 D in ωB97M-V, the neutral may hold an electron very weakly at its own structure, farther out than these bases reach."]}, "breaking": {"a_threshold_is": "The least energy that an electron has to bring, for two parts at rest in their lowest forms. An ion can appear later than that, since no barrier or rate of breaking is calculated, and attachment happens only at the molecule's resonances, which aren't calculated either. A negative threshold means that the step gives out energy. To break a bond into neutrals or an ion pair, an electron usually has to excite the molecule first, which can take several eV more than the energy given. Only the breaks that are listed were calculated, and another, such as one within a ligand or the loss of H2 or HX, may need less.", "breaks": [{"parts": [{"species": "B", "name": "boron atom", "spins": {"B": "doublet", "B⁺": "singlet", "B⁻": "triplet"}, "in_ωB97M-V_eV": {"adiabatic ionisation energy": 8.25, "adiabatic electron affinity": 0.32}}, {"species": "OH", "name": "hydroxyl radical", "spins": {"OH": "doublet", "OH⁺": "triplet", "OH⁻": "singlet"}, "in_ωB97M-V_eV": {"adiabatic ionisation energy": 12.98, "adiabatic electron affinity": 1.7}}], "thresholds": [{"bond dissociation energy at 0 K": "B(OH) → B + OH", "eV": {"ωB97M-V": 6.85, "PBE0-D3(BJ)": 6.67, "r²SCAN-D4": 6.63, "B2GP-PLYP-D3(BJ)": 6.68, "CCSD(T)": 6.68}, "agreement": "They agree on its sign, and span 0.22 eV (3% of ωB97M-V's).", "of_which_eV": {"zero-point": -0.13, "spin–orbit": 0.0}}, {"dissociative ionisation": "e⁻ + B(OH) → B⁺ + OH + 2 e⁻", "eV": {"ωB97M-V": 15.09, "PBE0-D3(BJ)": 15.31, "r²SCAN-D4": 15.4, "B2GP-PLYP-D3(BJ)": 15.14, "CCSD(T)": 14.91}, "agreement": "They agree on its sign, and span 0.49 eV (3% of ωB97M-V's).", "of_which_eV": {"zero-point": -0.13, "spin–orbit": 0.0}, "dissociation_energy_of_B(OH)⁺_into_these_in_ωB97M-V_eV": 5.36}, {"dissociative ionisation": "e⁻ + B(OH) → B + OH⁺ + 2 e⁻", "eV": {"ωB97M-V": 19.82, "PBE0-D3(BJ)": 19.62, "r²SCAN-D4": 19.63, "B2GP-PLYP-D3(BJ)": 19.61, "CCSD(T)": 19.61}, "agreement": "They agree on its sign, and span 0.21 eV (1% of ωB97M-V's).", "of_which_eV": {"zero-point": -0.17, "spin–orbit": 0.0}, "dissociation_energy_of_B(OH)⁺_into_these_in_ωB97M-V_eV": 10.09}, {"dissociative attachment": "e⁻ + B(OH) → B⁻ + OH", "eV": {"ωB97M-V": 6.52, "PBE0-D3(BJ)": 6.2, "r²SCAN-D4": 6.06, "B2GP-PLYP-D3(BJ)": 6.45, "CCSD(T)": 6.43}, "agreement": "They agree on its sign, and span 0.46 eV (7% of ωB97M-V's).", "of_which_eV": {"zero-point": -0.13, "spin–orbit": 0.0}}, {"dissociative attachment": "e⁻ + B(OH) → B + OH⁻", "eV": {"ωB97M-V": 5.14, "PBE0-D3(BJ)": 5.09, "r²SCAN-D4": 5.02, "B2GP-PLYP-D3(BJ)": 4.94, "CCSD(T)": 4.9}, "agreement": "They agree on its sign, and span 0.24 eV (5% of ωB97M-V's).", "of_which_eV": {"zero-point": -0.13, "spin–orbit": 0.0}}, {"ion pair": "e⁻ + B(OH) → B⁺ + OH⁻ + e⁻", "eV": {"ωB97M-V": 13.39, "PBE0-D3(BJ)": 13.73, "r²SCAN-D4": 13.78, "B2GP-PLYP-D3(BJ)": 13.4, "CCSD(T)": 13.14}, "agreement": "They agree on its sign, and span 0.64 eV (5% of ωB97M-V's).", "of_which_eV": {"zero-point": -0.13, "spin–orbit": 0.0}}]}], "notes": ["In ωB97M-V the lowest dissociative ionisation here is e⁻ + B(OH) → B⁺ + OH + 2 e⁻, at 15.09 eV. It's the lowest in the other methods too.", "In ωB97M-V the lowest dissociative attachment here is e⁻ + B(OH) → B + OH⁻, at 5.14 eV. It's the lowest in the other methods too."]}, "structures": [{"species": "B(OH)", "spin": "singlet", "in_ωB97X-D3(BJ)": {"parts": [{"part": "B", "count": 1, "Hirshfeld_charge_e": 0.0}, {"part": "OH", "count": 1, "distances_Å": {"B–O": 1.301}, "Hirshfeld_charge_e": 0.0}], "zero_point_energy_eV": 0.364, "harmonic_wavenumbers_cm⁻¹": "578 1430 3860", "atoms_Å": "B 0.000 0.000 0.000; O -0.130 -1.167 -0.560; H 0.558 -1.843 -0.555"}}, {"species": "B(OH)⁺", "spin": "doublet", "⟨S²⟩_in_ωB97M-V": 0.75, "starts_relaxed": {"by the learned potential": 14, "by DFT": 5}, "in_ωB97X-D3(BJ)": {"parts": [{"part": "B", "count": 1, "Hirshfeld_charge_e": 0.75, "Hirshfeld_spin": 0.98}, {"part": "OH", "count": 1, "distances_Å": {"B–O": 1.217}, "Hirshfeld_charge_e": 0.25, "Hirshfeld_spin": 0.01}], "zero_point_energy_eV": 0.378, "harmonic_wavenumbers_cm⁻¹": "216 237 1858 3779", "atoms_Å": "B 0.000 0.000 0.000; O 0.350 -1.115 -0.339; H 0.633 -2.002 -0.613"}}], "run_times": ["ωB97X-D3(BJ) relaxations of a neutral species, with its vibrations, and its single points in four functionals and with spin–orbit coupling, and its ions at that structure, its Hartree–Fock orbitals and its dipole in small fields, in PySCF, 3 runs (1 to 3 atoms): 18 to 31 s each on 4 vCPUs (AMD EPYC).", "CCSD(T) in a quadruple-zeta basis, in PySCF, 8 runs (1 to 3 atoms): 6 to 15 s each on 4 vCPUs (AMD EPYC).", "search over the ions' shapes, conformers and spins, with the learned potential OrbMol-v2 (3 atoms): 18 s on 4 vCPUs (AMD EPYC).", "ωB97X-D3(BJ) relaxations of a cation, with its vibrations, and its single points in four functionals and with spin–orbit coupling, in PySCF, 3 runs (1 to 3 atoms): 7 to 39 s each on 4 vCPUs (AMD EPYC).", "ωB97X-D3(BJ) relaxations of an anion, in PySCF (3 atoms): 28 s on 4 vCPUs (AMD EPYC).", "ωB97X-D3(BJ) relaxations of an anion, with its vibrations, and its single points in four functionals and with spin–orbit coupling, in PySCF, 2 runs (1 to 2 atoms): 12 to 16 s each on 4 vCPUs (AMD EPYC)."]}